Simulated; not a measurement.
{"formula": "ScHf3Pd4", "space_group": "Pm", "property": "relaxed structure and formation energy", "method": {"name": "r²SCAN", "program": "dft", "known_error": "On alloys and other crystals with few anions or none in our tests, it missed measured formation enthalpies by 0.05 eV per atom and volumes by 1.5% on average. Its competing phases and elements may have used any of our builds. Put on one zero, their energies agreed within 0.13 meV per atom in nine of ten, but about one magnetic run in fifty ended in another state."}, "notes": ["A learned potential took the relaxation's first steps, and DFT finished it. No distortion of lower symmetry was looked for, except any that an order of spins or orbitals brings, so the crystal may be unstable against one.", "The values with spin–orbit coupling rest on a further run, with no atom moved. All the others leave it out.", "The hull is built from a list of measured and predicted phases of these elements, in the same method. Most of those were relaxed by a learned potential and then loosely by DFT, which in a few left the potential's cell as it was.", "In our tests the cohesive energies of 22 transition metals missed by 0.4 eV per atom on average, and a compound carries its elements' errors in proportion.", "The states at the Fermi level are averaged over about 0.1 eV.", "A label such as Hf1 counts that element's sites, in the structure's order.", "The formation energy is relative to hcp Sc (ferromagnetic in r²SCAN, unlike the real metal; the moments lower that metal by about 40 meV per Sc atom), hcp Hf and fcc Pd (ferromagnetic in r²SCAN, unlike the real metal; the moments lower that metal by about 10 meV per Pd atom).", "Our list of phases has no other structure of this formula, so none was compared."], "structure": {"cell": {"a": 5.241, "b": 4.46, "c": 6.356, "beta": 90.47}, "sites": [["Sc", "1a", 0, 0, 0], ["Hf", "1a", 0.2036, 0, 0.499], ["Hf", "1b", 0.4996, 0.5, 0.1372], ["Hf", "1b", 0.6976, 0.5, 0.634], ["Pd", "1a", 0.5064, 0, 0.8613], ["Pd", "1a", 0.6891, 0, 0.3574], ["Pd", "1b", 0.0121, 0.5, 0.2842], ["Pd", "1b", 0.1899, 0.5, 0.7716]], "relaxed_in": "r²SCAN", "before_relaxation": {"source": "a guess, made by putting other elements into another crystal's structure, and relaxing or resizing it with learned potentials", "space_group": "Pm", "cell": {"a": 5.275, "b": 4.483, "c": 6.264, "beta": 90.53}, "sites": [["Sc", "1a", 0, 0, 0], ["Hf", "1a", 0.2082, 0, 0.4994], ["Hf", "1b", 0.4963, 0.5, 0.1414], ["Hf", "1b", 0.7063, 0.5, 0.6407], ["Pd", "1a", 0.5107, 0, 0.8629], ["Pd", "1a", 0.6907, 0, 0.3605], ["Pd", "1b", 0.0122, 0.5, 0.2838], ["Pd", "1b", 0.1948, 0.5, 0.7747]]}}, "values": {"formation_energy_eV_per_atom": -0.721, "energy_above_hull_meV_per_atom": 19, "cohesive_energy_eV_per_atom": 5.66, "band_gap_eV": 0.0, "states_at_fermi_level_per_eV_per_atom": 0.74, "unenhanced_sommerfeld_coefficient_mJ_per_K2_per_mol_of_atoms": 1.74, "density_g_per_cm3": 11.24, "volume_Å3_per_atom": 18.57, "magnetic_order": "none", "formation_energy_with_spin_orbit_eV_per_atom": -0.722, "band_gap_with_spin_orbit_eV": 0.0, "states_at_fermi_level_with_spin_orbit_per_eV_per_atom": 0.75, "dimensions_of_bonding": 3, "is_polar": true, "nearest_neighbours_Å": {"Hf–Pd": 2.71, "Sc–Pd": 2.73}, "neighbours": {"Sc": "7 Pd at 2.73 to 2.87 Å and 8 Hf at 3.34 to 3.58 Å", "Hf1 and Hf3": "7 Pd at 2.71 to 2.84 Å, 2 Sc at 3.34 to 3.58 Å and 6 Hf at 3.32 to 3.58 Å", "Hf2": "7 Pd at 2.73 to 2.84 Å, 4 Hf (1 at 3.32, 1 at 3.37 and 2 at 3.57 Å) and 4 Sc (2 at 3.54 and 2 at 3.56 Å)", "Pd1": "2 Sc at 2.73 and 2.80 Å, 5 Hf (1 at 2.79 and 4 at 2.84 Å) and 4 Pd (2 at 2.83, 1 at 3.29 and 1 at 3.35 Å)", "Pd2": "6 Hf (1 at 2.71, 2 at 2.81 and 3 at 2.84 Å), 1 Sc at 2.81 Å and 4 Pd (2 at 2.84, 1 at 3.29 and 1 at 3.35 Å)", "Pd3 and Pd4": "5 Hf at 2.72 to 2.84 Å, 3 Pd (2 at 2.83 to 2.84 and 1 at 3.23 Å) and 2 Sc at 2.85 to 2.87 Å"}, "lowest_mixture_of_other_formulas": [{"formula": "HfPd", "space_group": "Cmcm", "share_of_atoms": 0.75, "formation_energy_eV_per_atom": -0.684, "structure_is_by_analogy": true}, {"formula": "ScPd", "space_group": "Pm-3m", "share_of_atoms": 0.25, "formation_energy_eV_per_atom": -0.908, "structure_is_from": "the Materials Project"}], "energy_above_that_mixture_meV_per_atom": 19}, "notes_on_the_results": {"notes": ["The relaxed crystal is itself among the listed phases, one built by analogy with a form of ScHf₃Si₄.", "No lower state came from starting with parallel spins."]}, "run_times": {"relaxation_and_ground_state": ["The learned potential PET-MAD, first guess at the structure, which DFT may not use (8 atoms): 11 s on 4 vCPUs (AMD EPYC).", "r²SCAN single point, 4 runs (8 atoms): from 24 s (224 k-points, light settings) to 50 s (224 k-points, spin-polarised, light settings) on 4 vCPUs, summing to 2.4 min.", "r²SCAN single point (8 atoms, 588 k-points): 18 s on 16 vCPUs (AMD EPYC).", "r²SCAN relaxation (8 atoms, 240 k-points, 6 steps): 20 s on 16 vCPUs (AMD EPYC).", "r²SCAN single point with band energies (8 atoms, 288 k-points, bands at 420 k-points): 24 s on 16 vCPUs (AMD EPYC).", "r²SCAN single point with density of states (8 atoms, 160 k-points, 1,280-point k-mesh for the density of states): 16 s on 16 vCPUs (AMD EPYC).", "r²SCAN+SOC single point with density of states (8 atoms, 160 k-points, 1,280-point k-mesh for the density of states): 77 s on 16 vCPUs (AMD EPYC).", "Together these used 52 vCPU-minutes."]}}